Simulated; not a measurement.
{"formula": "MgCuH3", "space_group": "Ama2", "property": "band gap", "method": {"name": "HSE06, without phonons or spin–orbit coupling, but for the values that name the coupling", "program": "dft", "known_error": "In our tests on 80 compounds of Cu or Ag, HSE06 missed the measured gap by 0.35 eV on average, and was usually too narrow."}, "notes": ["HSE06's band edges were sought on its k-mesh, at points where the ground state's bands lie at or near their edges, and where its own levels pointed to a narrower gap. So a place that symmetry doesn't fix is usually taken from those bands, and is only rough.", "Coordinates of k are in the reciprocal axes of the conventional cell."], "values": {"band_gap_eV": 2.1, "gap_type": "indirect", "valence_top_at": "Γ", "conduction_bottom_at": "zone-boundary point k = (0, 0.5, 0.5)", "least_direct_gap_eV": 3.16, "least_direct_gap_at": "near k = (0.17, 0.5, 0.5)", "band_gap_with_spin_orbit_eV": 2.1}, "structure": {"cell": {"a": 5.386, "b": 8.061, "c": 4.413}, "sites": [["Mg", "4b", 0.25, 0.1926, 0], ["Cu", "4a", 0, 0, 0.4989], ["H", "4b", 0.25, 0.4908, 0.2299], ["H", "8c", 0.0067, 0.3351, 0.7956]], "relaxed_in": "r²SCAN", "starting_structure": "a calculated one from the Alexandria database"}, "ground_state": {"method": "r²SCAN", "program": "dft", "energy_above_hull_meV_per_atom": 53, "band_gap_eV": 1.49, "magnetic_order": "none"}, "notes_on_the_results": {"notes": ["Spin–orbit coupling doesn't change the gap in r²SCAN on this structure, and so is taken not to change HSE06's."]}, "run_times": {"this_property": ["HSE06 single point with band energies (10 atoms, 180 k-points, bands at 2 k-points): 27 s on 16 vCPUs (Intel Xeon).", "r²SCAN+SOC single point with band energies (10 atoms, 90 k-points, with a search for the band edges over many further k-points): 15 s on 16 vCPUs (Intel Xeon).", "Together these used 11 vCPU-minutes.", "Of these, the runs added for a study of the band edges with spin–orbit coupling (methods run: r²SCAN+SOC) used 4.0 vCPU-minutes.", "A calculation may also rest on runs that weren't added for it."]}}